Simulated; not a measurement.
{"property": "adsorption energy", "adsorbate": "CF2", "adsorbate_name": "difluorocarbene", "adsorbate_formula": "CF2", "surface": "bare α-Al₂O₃(1-102)", "series": ["Adsorption of CF2 on bare Al₂O₃, changing its form and face", "Adsorption of CF2 on α-Al₂O₃(1-102), changing how the surface is ended"], "definition": "The energy of the slab with one adsorbate, less those of the relaxed clean slab and the free adsorbate, so that a negative one means binding. It has no zero-point, thermal or spin–orbit term.", "method": "Plane-wave PAW DFT, with a dipole correction and Gaussian smearing of 0.01 eV, extrapolated to none. r²SCAN+rVV10 relaxed the slabs at a cutoff of 570 eV with the Γ point. rev-vdW-DF2, RPBE-D3, HSE06-D3 and ωB97M-V are self-consistent single points on those structures, at 510 eV (570 for ωB97M-V). D3 is the dftd3 library's, with zero damping for RPBE and Becke–Johnson damping for HSE06. The free adsorbate is in a box, at Γ. The DFT code's cutoffs are the middle of a smooth edge, and its single points have its search for lower electronic states. The slab's runs have no spin, and that with the adsorbate was tested for a magnetic state.", "slab": "The slab was cut from the bulk crystal, with 3 layers of five planes, of which the lowest is held. Its back is bare and relaxed. Its cell has 90 O and 60 Al, and one adsorbate on one side, which is 0.82 per nm².", "search": "The learned potential PET-MAD with D3 proposed poses from 80 starts and 24 further moves, and a second search proposed other sites for a product. DFT took a few steps in 16 trials, and went on to relax 6. The search was for the whole molecule, and didn't look for its reactions, whose products may lie much lower. Starts were put in contact, so a barrier may lie between the gas and a structure here.", "known_errors": "Against 25 measured energies of small molecules on bare MgO, TiO₂ and ZnO, r²SCAN+rVV10 passed our check. It missed them by 0.12 eV on average (20% of their mean), always binding too strongly, and changes between like cases by 0.08 eV (23%). The other methods' errors in the energies were 9% in rev-vdW-DF2, 17% in RPBE-D3, 24% in HSE06-D3 and 19% in ωB97M-V. None of those adsorbates had F, so this case counts as unchecked. In 76 adsorptions of molecules on silicon and, less often, its oxide and nitride, mostly weak ones, the mean differences from our values corrected to CCSD(T) were 8% (0.05 eV) for r²SCAN+rVV10, 10% for rev-vdW-DF2, 12% for ωB97M-V, 15% for RPBE-D3 and 17% for HSE06-D3. In 70 random cases, two searches that were at least as thorough as this one differed by over 0.05 eV in five (by up to 1.2 eV, or about 50%), and in a sixth only one of them found a minimum with the molecule whole. So a lower structure is missed in a few per cent or more. In 25 cases, 1.3 to 2 times the area moved the energy by 0.02 eV on average (1%), and 0.19 at most. In 27 cases on nine crystalline faces, a slab half as thick again moved it by 0.01 eV on average (1%) and 0.08 at most, but on rutile TiO₂(110) the thickness moved it by up to 0.3 eV (12%).", "adsorption_energy_eV": {"r²SCAN+rVV10": -1.43, "rev-vdW-DF2": -1.29, "RPBE-D3": -1.08, "HSE06-D3": -1.45, "ωB97M-V": -1.25}, "agreement": "The 5 functionals agree on the sign. They span 0.37 eV, or 26% of r²SCAN+rVV10's value.", "lower_product_from_another_start": {"about": "So in r²SCAN+rVV10 the whole adsorbate is at best metastable. The barrier to this wasn't calculated and may be high, and other products may lie lower.", "binding": "It is split into CF (bonded to the surface's Al and O) and F (bonded to the surface's Al). Within the adsorbate 1 C–F bond opened. Within the slab 3 Al–O bonds opened and 1 Al–O bond formed.", "energy_from_the_same_zero_eV": {"r²SCAN+rVV10": -3.77, "rev-vdW-DF2": -3.58, "RPBE-D3": -3.42, "HSE06-D3": -3.62, "ωB97M-V": -3.64}}, "in_r²SCAN+rVV10": {"geometry": {"about": "A bond here is a distance within 0.4 Å of the sum of two covalent radii, or 0.3 Å with H.", "binding": "Its C is bonded to 1 Al and 1 O of the surface. Within the slab 1 Al–O bond opened.", "bonds_to_the_surface": {"adsorbate C (which had bonds to 2 F) to surface O (which had bonds to 3 Al)": {"ang": [1.42], "bond_index_ICOBI": [0.95]}, "adsorbate C (which had bonds to 2 F) to surface Al (which had bonds to 5 O)": {"ang": [1.98], "bond_index_ICOBI": [0.66]}}, "height_of_its_lowest_C_over_the_outermost_O_ang": 1.25, "its_most_changed_bonds_free_and_adsorbed_ang": {"C–F": [[1.305, 1.379], [1.305, 1.366]]}, "angles_free_and_adsorbed_deg": {"at its bonded C": [[104.5], [103.9]]}, "largest_move_in_the_slab_but_for_H_ang": {"O": 0.53}, "shortest_distance_to_its_periodic_images_ang": 9.12}, "parts_of_the_energy_eV": {"straining_the_slab": 2.19, "straining_the_adsorbate": 0.18, "joining_the_two_in_those_shapes": -3.8}, "rVV10's_term_within_the_whole_eV": -0.17, "bader_charges_e": {"net_on_the_adsorbate's_atoms": -0.27, "at_its_closest_bonds_before_and_after": {"surface O (which had bonds to 3 Al)": [-1.7, -1.43], "adsorbate C (which had bonds to 2 F)": [1.37, 1.11], "surface Al (which had bonds to 5 O)": [2.58, 2.53]}}, "dipole_of_the_free_adsorbate_debye": 0.68, "shift_of_the_vacuum_level_on_adsorption_eV": 0.74, "vibrations": {"about": "Harmonic and unscaled. The slab is fixed but for atoms bonded to the adsorbate (unless 6.5 or more times as heavy as their partner), so some modes are partly the slab's. The zero-point change is with all of it fixed. The adsorbed list has only modes with over 12% of their kinetic energy on the adsorbate. Modes against the surface are rough, and those under 100 cm⁻¹ aren't listed.", "free_per_cm": [1214, 1086, 669], "adsorbed_per_cm": [1181, 997, 956, 758, 609, 553, 515, 308, 222, 195, 183, 148], "change_of_zero_point_energy_on_adsorption_eV": 0.11}, "other_relaxed_structures": [{"binding": "Its C is bonded to 1 Al of the surface.", "closest_bonds": ["adsorbate C (which had bonds to 2 F) to surface Al (which had bonds to 5 O), 2.06 Å"], "energy_from_the_same_zero_eV": -1.23}], "structure": {"about": "In Å, from the slab's nearest atom, with z along the outward normal.", "cell_ang": [[10.798, 0.0, 0.0], [0.674, 11.272, 0.0], [0.0, 0.0, 26.0]], "adsorbate": ["C 0.73 -0.84 0.88", "F 1.56 -0.07 1.64", "F -0.21 -1.30 1.79"], "nearest_atoms_of_the_slab": ["O 0.00 0.00 0.00", "Al 1.21 -2.00 -0.64", "O 2.15 1.57 -0.43", "O -0.30 -3.02 -0.43", "Al 0.42 1.58 -0.77", "O 2.71 -1.00 -1.33", "Al -0.77 -0.40 -2.11", "O 0.39 -1.80 -2.43", "Al -2.02 -3.05 -0.80", "O -2.21 -1.23 -1.30", "O 1.98 -3.54 -1.32", "O 0.74 0.80 -2.46", "O -1.49 1.26 -1.38", "Al 2.58 0.69 -2.07"]}}, "orbital_levels_from_the_vacuum_eV": {"about": "A thin slab's edges differ from a thick crystal's, and may be those of either face. An empty level within 1.2 eV of the vacuum is left out.", "r²SCAN+rVV10": {"clean_slab_over_the_whole_zone": {"highest_filled": -6.55, "lowest_empty": -1.76}, "free_adsorbate": {"highest_filled": -7.59, "lowest_empty": -3.33}, "with_the_adsorbate_on_the_mesh": {"highest_filled": -6.43, "lowest_empty": -2.45, "shares_of_those_on_the_adsorbate": [0.54, 0.0]}}, "HSE06": {"clean_slab_over_the_whole_zone": {"highest_filled": -7.35, "lowest_empty": -1.57}, "free_adsorbate": {"highest_filled": -8.5, "lowest_empty": -2.8}, "with_the_adsorbate_on_the_mesh": {"highest_filled": -7.15, "lowest_empty": -2.29, "shares_of_those_on_the_adsorbate": [0.53, 0.0]}}}, "runs_below": "They are those on the slab with its adsorbate, and any that ran out of memory. The references' had like inputs, and are left out with their warnings. The first steps were stopped after six on purpose, which the DFT code can call a failure.", "run_times": ["search for poses with the learned potential PET-MAD-S 1.6.0 and D3 (153 atoms): 842 s on 16 vCPUs (Intel Xeon).", "r²SCAN+rVV10 first steps from several poses in the DFT code, 5 runs (153 atoms): 45 to 417 s each on 8 vCPUs (AMD EPYC, Intel Xeon).", "r²SCAN+rVV10 relaxation, 4 runs (153 atoms): 45 to 197 s each on 8 vCPUs (AMD EPYC, Intel Xeon).", "relaxations with a learned potential, and not DFT (153 atoms): 36 s on one shared H100.", "r²SCAN+rVV10 forces at displaced structures, for vibrations, in the DFT code (153 atoms): 724 s on 8 vCPUs (AMD EPYC).", "r²SCAN+rVV10 single point, 3 runs (153 atoms): 89 to 257 s each on 8 vCPUs (AMD EPYC, Intel Xeon).", "rev-vdW-DF2 and RPBE single points, 2 runs (153 atoms): 26 to 46 s each on 8 vCPUs (AMD EPYC).", "HSE06 single point, 2 runs (153 atoms): 326 to 336 s each on 8 vCPUs (AMD EPYC).", "ωB97M-V single point, 2 runs (153 atoms): 533 to 567 s each on 8 vCPUs (AMD EPYC)."]}